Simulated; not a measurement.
{"formula": "CoP2", "space_group": "P2_1/c", "property": "Seebeck coefficient against doping and temperature", "of": {"carriers": "electrons"}, "method": {"name": "Boltzmann equation at a constant relaxation time, on HSE06's bands with spin–orbit coupling, as our own script fitted them to its levels and r²SCAN's", "program": "The DFT code and BoltzTraP2 26.3.1", "known_error": "In our tests on 16 doped crystals with gaps under 1 eV in r²SCAN, it missed 66 measured coefficients by 20 μV/K in the median, and nine in ten by under 70."}, "notes": ["BoltzTraP2 interpolated the bands from 602 k-points that symmetry leaves distinct, and misses further points near the edges by about 2 meV.", "Each mass is that of one parabolic band with as many electrons and the same conductivity or Seebeck coefficient. Those are of the electrons alone, and count the undoped crystal's own among them.", "The values without an axis are for grains of all orientations side by side. In so low a symmetry the axes are the conductivity's principal ones, which are found anew at each doping and temperature.", "While one sign of carrier conducts, the coefficient depends on how the relaxation time changes with energy, and not on its length. The second set of values has scattering in proportion to the density of states, which in doped crystals missed measurements by more, nearly always falling short, and sometimes had the wrong sign.", "Doping only moves the Fermi level in the static crystal's bands, which is crude at 10²¹ per cm³. Phonon drag and polarons are left out, and whether the crystal can be so doped or so heated isn't calculated."], "caution": "Some of these results are doubtful; see the notes after them.", "values": {"net_doping_per_cm3": [1e+18, 1e+19, 1e+20, 1e+21], "seebeck_coefficient_microvolt_per_K": {"300 K": [-671, -473, -282, -107], "600 K": [-722, -550, -353, -159], "900 K": [12, -472, -386, -190]}, "seebeck_coefficient_with_scattering_by_density_of_states_microvolt_per_K": {"300 K": [-554, -360, -193, -102], "600 K": [-566, -508, -318, -151], "900 K": [309, -240, -369, -187]}, "seebeck_coefficient_by_axis_microvolt_per_K": {"best conducting": {"300 K": [-694, -496, -303, -113], "600 K": [-740, -561, -363, -164], "900 K": [-127, -515, -392, -193]}, "second": {"300 K": [-635, -437, -247, -90], "600 K": [-690, -526, -330, -144], "900 K": [128, -407, -369, -178]}, "third": {"300 K": [-670, -473, -279, -106], "600 K": [-702, -550, -353, -160], "900 K": [233, -382, -387, -194]}}, "conductivity_over_relaxation_time_1e18_per_ohm_m_s": {"300 K": [0.036, 0.36, 3.6, 34], "600 K": [0.035, 0.34, 3.4, 33], "900 K": [0.21, 0.38, 3.3, 32]}, "conductivity_over_relaxation_time_by_axis_1e18_per_ohm_m_s": {"best conducting": {"300 K": [0.059, 0.59, 6.0, 66], "600 K": [0.065, 0.64, 6.4, 65], "900 K": [0.33, 0.71, 6.4, 64]}, "second": {"300 K": [0.037, 0.37, 3.4, 25], "600 K": [0.028, 0.27, 2.7, 23], "900 K": [0.19, 0.29, 2.4, 22]}, "third": {"300 K": [0.013, 0.13, 1.3, 12], "600 K": [0.012, 0.12, 1.2, 12], "900 K": [0.11, 0.14, 1.2, 11]}}, "undoped_seebeck_coefficient_microvolt_per_K": {"600 K": 191, "900 K": 125}, "undoped_seebeck_coefficient_with_scattering_by_density_of_states_microvolt_per_K": {"600 K": 578, "900 K": 353}, "undoped_seebeck_coefficient_by_axis_microvolt_per_K": {"best conducting": {"600 K": 130, "900 K": -3}, "second": {"600 K": 167, "900 K": 218}, "third": {"600 K": 423, "900 K": 324}}, "undoped_conductivity_over_relaxation_time_1e18_per_ohm_m_s": {"600 K": 0.0087, "900 K": 0.22}, "undoped_conductivity_over_relaxation_time_by_axis_1e18_per_ohm_m_s": {"best conducting": {"600 K": 0.014, "900 K": 0.33}, "second": {"600 K": 0.0074, "900 K": 0.2}, "third": {"600 K": 0.0045, "900 K": 0.12}}, "undoped_carriers_of_each_sign_per_cm3": {"600 K": 9.1e+16, "900 K": 2.4e+18}, "fermi_level_above_the_conduction_band_bottom_eV": {"300 K": [-0.12, -0.06, 0.0, 0.1], "600 K": [-0.31, -0.19, -0.07, 0.08], "900 K": [-0.43, -0.33, -0.16, 0.05]}, "conductivity_mass_in_electron_masses": {"300 K": [0.78, 0.78, 0.79, 0.82], "600 K": [0.82, 0.82, 0.82, 0.84], "900 K": [0.85, 0.85, 0.85, 0.87]}, "seebeck_mass_in_electron_masses": {"300 K": [4.0, 4.0, 4.1, 3.9], "600 K": [3.6, 3.6, 3.6, 3.3], "900 K": [3.2, 3.2, 3.1, 2.9]}, "highest_power_factor_over_relaxation_time_1e10_W_per_m_K2_s": {"300 K": 44, "600 K": 84, "900 K": 120}, "doping_at_that_power_factor_per_cm3": {"300 K": 5e+20, "600 K": 9e+20, "900 K": 1e+21}, "seebeck_coefficient_at_that_power_factor_microvolt_per_K": {"300 K": -152, "600 K": -171, "900 K": -190}, "gap_of_these_bands_eV": 0.77}, "structure": {"cell": {"a": 5.519, "b": 5.523, "c": 5.586, "beta": 114.34}, "sites": [["Co", "4e", 0.2279, 0.0019, 0.2123], ["P", "4e", 0.1607, 0.1279, 0.8187], ["P", "4e", 0.3424, 0.6262, 0.1327]], "relaxed_in": "r²SCAN", "starting_structure": "a measured one from the Crystallography Open Database"}, "ground_state": {"method": "r²SCAN", "program": "dft", "energy_above_hull_meV_per_atom": 0, "magnetic_order": "none"}, "notes_on_the_results": {"notes": ["The bands are r²SCAN's, corrected by a fit to HSE06's own levels at 54 k-points. Near the edges the fit misses a point that is left out of it by about 7 meV, on average.", "The bands have a gap of 0.77 eV, against a gap of 0.56 eV in r²SCAN with spin–orbit coupling. HSE06 was made self-consistent on a thin k-mesh, which can widen a narrow gap by about 0.05 eV.", "Within 0.3 eV of their bottom, the conduction bands have minima at the zone-boundary point k = (0.5, 0, 0) (one valley), at a point near k = (0.19, 0.39, 0.19) (4 valleys, 0.03 eV higher) and at a point near k = (0.18, 0.5, 0.25) (2 valleys, 0.07 eV higher). Here k is in the reciprocal axes of the conventional cell. Valleys with a barrier of under 15 meV between them count as one.", "The undoped crystal's own electrons and holes change the coefficient by 10 μV/K or more up to 10¹⁸ per cm³ at 600 K and up to 10¹⁹ at 900 K, and the second set's often at heavier doping and lower temperature too. Those values, of which some even have their sign reversed, hang on the gap, and on giving electrons and holes the same relaxation time.", "The undoped values hang on the gap, and the coefficient above all on the assumption that electrons and holes have the same relaxation time. At 600 K they hold only for a perfect crystal, since a real one's defects can outnumber so few carriers. At 300 K the gap is too wide for the sums to give them.", "The highest power factor is sought among the dopings of 10¹⁷ to 10²¹ per cm³ that give the coefficient the carriers' own sign, and leave the Fermi level within 0.5 eV of the gap. At 900 K it is still rising at one of those limits.", "The remaining notes are on the crystal's structure and ground state.", "Learned potentials relaxed some other structures of this formula and put them higher, and DFT didn't calculate them, so one may still be lower.", "At its size, the gap in r²SCAN is typically 20 to 40% too narrow, by our tests, and can be under half the real one."]}, "run_times": {"this_property": ["r²SCAN+SOC single point with band energies, 9 runs (12 atoms, 128 k-points): from 13 s (bands at 10 k-points) to 29 s (bands at 131 k-points) on 16 vCPUs (AMD EPYC), summing to 3.4 min.", "Gaussian-process model of a hybrid's correction to the bands, 4 runs: 2 to 3 s each on 4 vCPUs (AMD EPYC), summing to 9 s.", "HSE06+SOC single point with band energies, 3 runs (12 atoms, 3×3×3 k-mesh, light settings): from 82 s (bands at 13 k-points) to 1.8 min (bands at 18 k-points) on 16 vCPUs (AMD EPYC), summing to 4.5 min.", "BoltzTraP2, band interpolation and Boltzmann transport (12 atoms, 8 bands, 602 irreducible k-points): 8 s on 4 vCPUs (AMD EPYC).", "BoltzTraP2, band interpolation and search for valleys (12 atoms, 8 bands, 602 irreducible k-points): 5 s on 4 vCPUs (AMD EPYC).", "Together these used 2.1 vCPU-hours."]}}